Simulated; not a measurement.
{"formula": "CaAsP", "space_group": "Cc", "property": "relaxed structure and formation energy", "method": {"name": "r²SCAN", "program": "dft", "known_error": "On compounds other than oxides and halides in our tests, it missed measured formation enthalpies by 0.06 eV per atom and volumes by 1.6% on average. Its competing phases and elements may have used any of our builds. Put on one zero, their energies agreed within 0.13 meV per atom in nine of ten, but about one magnetic run in fifty ended in another state."}, "notes": ["A learned potential took the relaxation's first steps, and DFT finished it. No distortion of lower symmetry was looked for, except any that an order of spins or orbitals brings, so the crystal may be unstable against one.", "The hull is built from a list of measured and predicted phases of these elements, in the same method. Most of those were relaxed by a learned potential and then loosely by DFT, which in a few left the potential's cell as it was.", "The formation energy is relative to fcc Ca, black As (not its usual form) and black P (measured enthalpies usually start from red P or else from white P, which lies higher).", "Our list of phases has no other structure of this formula, so none was compared."], "caution": "Some of these results are doubtful; see the notes after them.", "structure": {"cell": {"a": 5.522, "b": 9.566, "c": 5.722, "beta": 114.78}, "sites": [["Ca", "4a", 0, 0.1322, 0], ["As", "4a", 0.0945, 0.3928, 0.7265], ["P", "4a", 0.4071, 0.1086, 0.7756]], "relaxed_in": "r²SCAN", "before_relaxation": {"source": "a calculated one from the Alexandria database", "space_group": "Cc", "cell": {"a": 5.551, "b": 9.562, "c": 5.735, "beta": 115.12}, "sites": [["Ca", "4a", 0, 0.1313, 0], ["As", "4a", 0.0963, 0.3915, 0.7282], ["P", "4a", 0.404, 0.1106, 0.7724]]}}, "values": {"formation_energy_eV_per_atom": -0.852, "energy_above_hull_meV_per_atom": 69, "cohesive_energy_eV_per_atom": 3.63, "band_gap_eV": 0.69, "gap_is_direct": false, "least_direct_gap_eV": 0.94, "density_g_per_cm3": 3.53, "volume_Å3_per_atom": 22.87, "magnetic_order": "none", "dimensions_of_bonding": 3, "is_polar": true, "nearest_neighbours_Å": {"As–P": 2.34, "Ca–P": 2.98}, "neighbours": {"Ca": "4 P at 2.98 to 3.14 Å and 4 As at 2.99 to 3.13 Å", "As": "2 P at 2.34 and 2.38 Å (97° apart) and 4 Ca at 2.99 to 3.13 Å", "P": "2 As at 2.34 and 2.38 Å (96° apart) and 4 Ca at 2.98 to 3.14 Å"}, "shortest_distances_of_other_pairs_Å": {"Ca–Ca": 3.78}, "lowest_mixture_of_other_formulas": [{"formula": "Ca5P8", "space_group": "C2/m", "share_of_atoms": 0.542, "formation_energy_eV_per_atom": -1.081, "structure_is_from": "the Materials Project"}, {"formula": "CaAs3", "space_group": "P-1", "share_of_atoms": 0.417, "formation_energy_eV_per_atom": -0.675, "structure_is_from": "the Materials Project"}, {"formula": "CaAs", "space_group": "P-62m", "share_of_atoms": 0.042, "formation_energy_eV_per_atom": -1.288, "structure_is_from": "the Materials Project"}], "energy_above_that_mixture_meV_per_atom": 69}, "notes_on_the_results": {"notes": ["With a gap as narrow as this crystal's, r²SCAN can put the wrong valley lowest, as it does in Ge.", "Through its 4 P, Ca shares corners with 12 Ca (Ca–P–Ca 76 to 134°). That count leaves out As.", "No moments survive from a start with parallel spins.", "The band gap is indirect, from a point near k = (0.53, 0.01, −0.18) to a point near k = (0.19, 0, 0.11). The least direct gap lies at the zone-boundary point k = (0.5, 0.5, 0). Here k is in the reciprocal axes of the conventional cell.", "At its size, the gap in r²SCAN is typically 20 to 40% too narrow, by our tests, and can be under half the real one."]}, "run_times": {"relaxation_and_ground_state": ["The learned potential PET-MAD, first guess at the structure, which DFT may not use (6 atoms): 10 s on 4 vCPUs (AMD EPYC).", "r²SCAN single point, 2 runs (6 atoms): 11 s (4×4×4 k-mesh, spin-polarised) and 14 s (294 k-points) on 4 vCPUs (AMD EPYC).", "r²SCAN relaxation (6 atoms, 135 k-points, 5 steps): 15 s on 4 vCPUs (AMD EPYC).", "r²SCAN single point with band energies (6 atoms, 180 k-points, bands at 274 k-points): 8 s on 16 vCPUs (AMD EPYC).", "r²SCAN single point with band energies, 3 runs (6 atoms, 180 k-points): from 12 s (bands at 10 k-points) to 19 s (bands at 102 k-points) on 4 vCPUs (AMD EPYC), summing to 44 s.", "Together these used 8.4 vCPU-minutes."]}}